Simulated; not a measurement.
{"formula": "Ag2NiInF7", "space_group": "Imma", "property": "band gap", "method": {"name": "HSE06, without phonons or spin–orbit coupling", "program": "dft", "known_error": "In our tests on 44 magnetic insulators of 3d metals, HSE06 missed the measured gap, mostly an edge of absorption, by 0.7 eV on average, and was usually too wide."}, "notes": ["Excitations within a partly filled d shell can absorb light far below this gap.", "HSE06 with spin–orbit coupling isn't set up here for magnets.", "Spin–orbit coupling, which is left out, may change this gap.", "The remaining notes are on the crystal's structure and ground state.", "r²SCAN+U can choose the wrong magnetic order, or give one to a crystal that really has none."], "structure": {"cell": {"a": 7.505, "b": 10.6, "c": 7.796}, "sites": [["Ag", "4a", 0, 0, 0], ["Ag", "4c", 0.25, 0.25, 0.25], ["Ni", "4d", 0.25, 0.25, 0.75], ["In", "4b", 0, 0, 0.5], ["F", "4e", 0, 0.25, 0.8262], ["F", "8h", 0, 0.1007, 0.2687], ["F", "16j", 0.2072, 0.1189, 0.5683]], "relaxed_in": "r²SCAN+U (U = 2.4 eV on Ni)", "starting_structure": "a calculated one from the Materials Project"}, "values": {"band_gap_eV": 3.29, "gap_type": "direct", "valence_top_at": "Γ", "conduction_bottom_at": "Γ", "least_direct_gap_eV": 3.29, "band_gap_with_spin_orbit_eV": null, "sizes_of_the_largest_moments_within_atomic_spheres_μB": {"Ni": 1.75}}, "ground_state": {"method": "r²SCAN+U", "program": "dft", "energy_above_hull_meV_per_atom": 12, "band_gap_eV": 1.76, "magnetic_order": "antiferromagnetic"}, "run_times": {"this_property": ["HSE06 single point with band energies (22 atoms, 3×3×3 k-mesh, bands at 5 k-points, spin-polarised): 70 s on 16 vCPUs (AMD EPYC)."]}}